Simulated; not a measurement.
{"series": "Crystals in Fm-3m with 1 Al, 2 Au and 1 X in the primitive cell: Hall coefficients", "what_changes": "the element X, and at times its site or the structure's type", "about": "These values are gathered from the members' own records, and the series may have further members that aren't given here. A pair of members is compared in the methods that have both. The methods disagree on it if two put it in opposite orders, each by more than any stated margin, and it's otherwise too close to tell if one is within that margin. Signs are counted likewise. A percentage is null where the mean size is within the margin. Agreement between methods doesn't show that they're right.", "quantities": [{"quantity": "the mean weak-field Hall coefficient at 295 K, for equal mean free paths, in 1e-10 m³/C", "methods_and_checks": ["Plane-wave PAW DFT, on perfect crystals at zero pressure, some of which may really be disordered, or stable only at another pressure or temperature. The main method is r²SCAN. Every method takes the main one's 0 K lattice. The transport is semiclassical, and the scattering isn't calculated: all states are assumed to have equal paths. The mean is a third of the Hall tensor's trace, and is negative for electrons. Our Hall coefficients missed their lab check, which was fixed beforehand for equal paths. In 15 nonmagnetic compounds at room temperature, two of them silicides and none an aluminide, the main method's differed from the measured ones by a median 59%, with one sign wrong, and 5 of 14 elements' signs were wrong too. For equal times the compounds' differed by 57%, with no sign wrong. With the phonons' own scattering they differed by 39%, with no sign wrong, in the 14 that gave a value. Most of the measurements are of films or were read off figures, and three doubtful ones were left out. Other studies of three of our worst misses, which we looked for only afterwards, differ from those used by up to tenfold and lie nearer to ours, so these figures may overstate our errors up to twofold."], "members": [{"member": "Au2ScAl (Fm-3m)", "r²SCAN": 1.26, "PBEsol": 1.3, "LAK": 1.04, "HSE06": 1.47, "r²SCAN with spin–orbit coupling": 0.577}, {"member": "Au2TiAl (Fm-3m)", "note": "In HSE06 the program warned of a possible lower state, with a gap or unpaired spins, though true metals can get that warning too. None was searched for. Its lattice has imaginary harmonic phonons at 295 K in r²SCAN and PBEsol, of up to 3.3i meV. Whether the real crystal keeps this structure wasn't calculated.", "r²SCAN": -3.85, "PBEsol": -4.22, "LAK": -3.86, "HSE06": -3.96, "r²SCAN with spin–orbit coupling": -3.88}, {"member": "Au2HfAl (Fm-3m)", "note": "Its lattice has imaginary harmonic phonons at 295 K in r²SCAN and PBEsol, of up to 2.1i meV. Whether the real crystal keeps this structure wasn't calculated. In r²SCAN and PBEsol the program warned that its phonons hadn't converged with their meshes.", "r²SCAN": -3.64, "PBEsol": -3.52, "LAK": -3.64, "HSE06": -4.12, "r²SCAN with spin–orbit coupling": -3.76}], "agreement": {"margin": 0.05, "all methods": {"on_each_member's_sign": {"agree": 3, "disagree": 0}, "on_each_pair's_order": {"agree": 2, "disagree": 1}}, "PBEsol against r²SCAN": {"on_each_member's_sign": {"agree": 3, "disagree": 0}, "on_each_pair's_order": {"agree": 3, "disagree": 0}, "mean_difference": -0.07, "mean_absolute_difference_as_percent_of_the_mean_size": 6.1, "mean_absolute_difference_in_changes_between_members_as_percent_of_their_mean_size": 9.6}, "LAK against r²SCAN": {"on_each_member's_sign": {"agree": 3, "disagree": 0}, "on_each_pair's_order": {"agree": 3, "disagree": 0}, "mean_difference": -0.0767, "mean_absolute_difference_as_percent_of_the_mean_size": 2.6, "mean_absolute_difference_in_changes_between_members_as_percent_of_their_mean_size": 4.3}, "HSE06 against r²SCAN": {"on_each_member's_sign": {"agree": 3, "disagree": 0}, "on_each_pair's_order": {"agree": 2, "disagree": 1}, "mean_difference": -0.127, "mean_absolute_difference_as_percent_of_the_mean_size": 9.1, "mean_absolute_difference_in_changes_between_members_as_percent_of_their_mean_size": 13.5}, "r²SCAN with spin–orbit coupling against r²SCAN": {"on_each_member's_sign": {"agree": 3, "disagree": 0}, "on_each_pair's_order": {"agree": 3, "disagree": 0}, "mean_difference": -0.278, "mean_absolute_difference_as_percent_of_the_mean_size": 9.5, "mean_absolute_difference_in_changes_between_members_as_percent_of_their_mean_size": 12.8}}}, {"quantity": "the mean weak-field Hall coefficient at 295 K, for equal relaxation times, in 1e-10 m³/C", "methods_and_checks": ["Plane-wave PAW DFT, on perfect crystals at zero pressure, some of which may really be disordered, or stable only at another pressure or temperature. The main method is r²SCAN. Every method takes the main one's 0 K lattice. The transport is semiclassical, and the scattering isn't calculated: all states are assumed to have equal times. The mean is a third of the Hall tensor's trace, and is negative for electrons. Our Hall coefficients missed their lab check, which was fixed beforehand for equal paths. In 15 nonmagnetic compounds at room temperature, two of them silicides and none an aluminide, the main method's differed from the measured ones by a median 59%, with one sign wrong, and 5 of 14 elements' signs were wrong too. For equal times the compounds' differed by 57%, with no sign wrong. With the phonons' own scattering they differed by 39%, with no sign wrong, in the 14 that gave a value. Most of the measurements are of films or were read off figures, and three doubtful ones were left out. Other studies of three of our worst misses, which we looked for only afterwards, differ from those used by up to tenfold and lie nearer to ours, so these figures may overstate our errors up to twofold."], "members": [{"member": "Au2ScAl (Fm-3m)", "r²SCAN": 0.056, "PBEsol": 0.115, "LAK": -0.078, "HSE06": 0.188, "r²SCAN with spin–orbit coupling": -0.286}, {"member": "Au2TiAl (Fm-3m)", "note": "In HSE06 the program warned of a possible lower state, with a gap or unpaired spins, though true metals can get that warning too. None was searched for. Its lattice has imaginary harmonic phonons at 295 K in r²SCAN and PBEsol, of up to 3.3i meV. Whether the real crystal keeps this structure wasn't calculated.", "r²SCAN": -3.94, "PBEsol": -3.81, "LAK": -3.94, "HSE06": -4.03, "r²SCAN with spin–orbit coupling": -3.93}, {"member": "Au2HfAl (Fm-3m)", "note": "Its lattice has imaginary harmonic phonons at 295 K in r²SCAN and PBEsol, of up to 2.1i meV. Whether the real crystal keeps this structure wasn't calculated. In r²SCAN and PBEsol the program warned that its phonons hadn't converged with their meshes.", "r²SCAN": -3.79, "PBEsol": -3.72, "LAK": -3.75, "HSE06": -3.87, "r²SCAN with spin–orbit coupling": -3.81}], "agreement": {"margin": 0.05, "all methods": {"on_each_member's_sign": {"agree": 2, "disagree": 1}, "on_each_pair's_order": {"agree": 3, "disagree": 0}}, "PBEsol against r²SCAN": {"on_each_member's_sign": {"agree": 3, "disagree": 0}, "on_each_pair's_order": {"agree": 3, "disagree": 0}, "mean_difference": 0.0863, "mean_absolute_difference_as_percent_of_the_mean_size": 3.3, "mean_absolute_difference_in_changes_between_members_as_percent_of_their_mean_size": 1.8}, "LAK against r²SCAN": {"on_each_member's_sign": {"agree": 2, "disagree": 1}, "on_each_pair's_order": {"agree": 3, "disagree": 0}, "mean_difference": -0.0313, "mean_absolute_difference_as_percent_of_the_mean_size": 2.2, "mean_absolute_difference_in_changes_between_members_as_percent_of_their_mean_size": 4.4}, "HSE06 against r²SCAN": {"on_each_member's_sign": {"agree": 3, "disagree": 0}, "on_each_pair's_order": {"agree": 3, "disagree": 0}, "mean_difference": -0.0127, "mean_absolute_difference_as_percent_of_the_mean_size": 3.9, "mean_absolute_difference_in_changes_between_members_as_percent_of_their_mean_size": 5.6}, "r²SCAN with spin–orbit coupling against r²SCAN": {"on_each_member's_sign": {"agree": 2, "disagree": 1}, "on_each_pair's_order": {"agree": 3, "disagree": 0}, "mean_difference": -0.117, "mean_absolute_difference_as_percent_of_the_mean_size": 4.8, "mean_absolute_difference_in_changes_between_members_as_percent_of_their_mean_size": 8.8}}}, {"quantity": "the mean weak-field Hall coefficient at 295 K, for the phonons' own scattering, in 1e-10 m³/C", "methods_and_checks": ["Plane-wave PAW DFT, on perfect crystals at zero pressure, some of which may really be disordered, or stable only at another pressure or temperature. The main method is r²SCAN. The linearised Boltzmann equation was solved at 295 K, at each functional's own 0 K lattice and without spin–orbit coupling, with harmonic phonons and their couplings from density-functional perturbation theory. It leaves out thermal expansion, anharmonicity, defects and all other scattering. The mean is a third of the Hall tensor's trace, and is negative for electrons. Our Hall coefficients missed their lab check, which was fixed beforehand for equal paths. In 15 nonmagnetic compounds at room temperature, two of them silicides and none an aluminide, the main method's differed from the measured ones by a median 59%, with one sign wrong, and 5 of 14 elements' signs were wrong too. For equal times the compounds' differed by 57%, with no sign wrong. With the phonons' own scattering they differed by 39%, with no sign wrong, in the 14 that gave a value. Most of the measurements are of films or were read off figures, and three doubtful ones were left out. Other studies of three of our worst misses, which we looked for only afterwards, differ from those used by up to tenfold and lie nearer to ours, so these figures may overstate our errors up to twofold."], "members": [{"member": "Au2ScAl (Fm-3m)", "note": "In r²SCAN, PBEsol and RPBE the program warned that its phonons hadn't converged with their meshes.", "r²SCAN": 0.677, "PBEsol": 0.75, "RPBE": 0.603}, {"member": "Au2TiAl (Fm-3m)", "note": "In HSE06 the program warned of a possible lower state, with a gap or unpaired spins, though true metals can get that warning too. None was searched for. Its lattice has imaginary harmonic phonons at 295 K in r²SCAN and PBEsol, of up to 3.3i meV. Whether the real crystal keeps this structure wasn't calculated. There's no value in r²SCAN and PBEsol.", "RPBE": -4.25}, {"member": "Au2HfAl (Fm-3m)", "note": "Its lattice has imaginary harmonic phonons at 295 K in r²SCAN and PBEsol, of up to 2.1i meV. Whether the real crystal keeps this structure wasn't calculated. In r²SCAN and PBEsol the program warned that its phonons hadn't converged with their meshes. There's no value in r²SCAN and PBEsol.", "RPBE": -3.94}]}, {"quantity": "the transverse magnetoresistance at 295 K, in 10 T and for a path of 10 nm, in %", "methods_and_checks": ["Plane-wave PAW DFT, on perfect crystals at zero pressure, some of which may really be disordered, or stable only at another pressure or temperature. The main method is r²SCAN. Every method takes the main one's 0 K lattice. The transport is semiclassical, and the scattering isn't calculated: all states are assumed to have equal paths. It's a mean over three axes at right angles, and has no lab check."], "members": [{"member": "Au2ScAl (Fm-3m)", "r²SCAN": 1.3, "PBEsol": 1.3, "LAK": 1.3, "HSE06": 1.2, "r²SCAN with spin–orbit coupling": 0.99}, {"member": "Au2TiAl (Fm-3m)", "note": "In HSE06 the program warned of a possible lower state, with a gap or unpaired spins, though true metals can get that warning too. None was searched for. Its lattice has imaginary harmonic phonons at 295 K in r²SCAN and PBEsol, of up to 3.3i meV. Whether the real crystal keeps this structure wasn't calculated.", "r²SCAN": 0.47, "PBEsol": 0.44, "LAK": 0.45, "HSE06": 0.4, "r²SCAN with spin–orbit coupling": 0.31}, {"member": "Au2HfAl (Fm-3m)", "note": "Its lattice has imaginary harmonic phonons at 295 K in r²SCAN and PBEsol, of up to 2.1i meV. Whether the real crystal keeps this structure wasn't calculated. In r²SCAN and PBEsol the program warned that its phonons hadn't converged with their meshes.", "r²SCAN": 0.48, "PBEsol": 0.51, "LAK": 0.48, "HSE06": 0.4, "r²SCAN with spin–orbit coupling": 0.35}], "agreement": {"margin": 0.01, "all methods": {"on_each_member's_sign": {"agree": 3, "disagree": 0}, "on_each_pair's_order": {"agree": 2, "disagree": 0, "too_close_to_tell": 1}}, "PBEsol against r²SCAN": {"on_each_member's_sign": {"agree": 3, "disagree": 0}, "on_each_pair's_order": {"agree": 2, "disagree": 0, "too_close_to_tell": 1}, "mean_difference": 0.0, "mean_absolute_difference_as_percent_of_the_mean_size": 2.7, "mean_absolute_difference_in_changes_between_members_as_percent_of_their_mean_size": 7.2}, "LAK against r²SCAN": {"on_each_member's_sign": {"agree": 3, "disagree": 0}, "on_each_pair's_order": {"agree": 2, "disagree": 0, "too_close_to_tell": 1}, "mean_difference": -0.00667, "mean_absolute_difference_as_percent_of_the_mean_size": 0.9, "mean_absolute_difference_in_changes_between_members_as_percent_of_their_mean_size": 2.4}, "HSE06 against r²SCAN": {"on_each_member's_sign": {"agree": 3, "disagree": 0}, "on_each_pair's_order": {"agree": 2, "disagree": 0, "too_close_to_tell": 1}, "mean_difference": -0.0833, "mean_absolute_difference_as_percent_of_the_mean_size": 11.1, "mean_absolute_difference_in_changes_between_members_as_percent_of_their_mean_size": 3.6}, "r²SCAN with spin–orbit coupling against r²SCAN": {"on_each_member's_sign": {"agree": 3, "disagree": 0}, "on_each_pair's_order": {"agree": 2, "disagree": 0, "too_close_to_tell": 1}, "mean_difference": -0.2, "mean_absolute_difference_as_percent_of_the_mean_size": 26.7, "mean_absolute_difference_in_changes_between_members_as_percent_of_their_mean_size": 21.7}}}]}